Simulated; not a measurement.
{"formula": "W2Ni5Pt5", "space_group": "C2/m", "property": "orbital make-up of the electronic states", "method": {"name": "r²SCAN, with Löwdin's projections of the states", "program": "our DFT code", "known_error": "In our tests on 61 crystals, our DFT code and VASP agreed within 0.05 eV on a centre and 1 point on a share nine times in ten, but another choice of orbitals often changes a share by 10 to 60% of itself, and typically moves a centre by 0.1 eV, or by 0.3 for an early metal's d and 0.7 for a metal's p."}, "notes": ["Our DFT code projects the states on free atoms' orbitals, made orthogonal by Löwdin's method, and our own script averages over energy, so counts and shares are approximate.", "A shell's centre is the mean energy of the middle 80% of its filled states, over all its element's atoms, and its marks are the means around their 10% and 90% points. Its count includes its share of the bonds, so a formally empty shell has one too.", "Energies are from the Fermi level, and states are counted down to −12 eV, or −17 for W 5d. A shell may have gaps between its marks, so its centre is a mean and needn't be a level. Weight in a distant band can pull a mark far out, and the centre too.", "Densities of states are of both spins, and are converged to about 5%, except beside narrow peaks and in dips. Those at the Fermi level are averaged over about 0.1 eV, so beside a steep edge they take in its tail.", "The rest of the states lies in shells that aren't named, such as most elements' outer s, or in no orbital, as between the atoms. Most metals' empty p shells aren't projected on, so their neighbours' counts and shares take in part of that weight.", "These states are calculated without spin–orbit coupling, which would split Pt 5d and W 5d."], "structure": {"cell": {"a": 11.211, "b": 3.73, "c": 8.518, "beta": 115.45}, "sites": [["W", "4i", 0.0861, 0, 0.7511], ["Ni", "2a", 0, 0, 0], ["Ni", "4i", 0.1657, 0, 0.505], ["Ni", "4i", 0.2624, 0, 0.262], ["Pt", "2d", 0, 0.5, 0.5], ["Pt", "4i", 0.3362, 0, 0.001], ["Pt", "4i", 0.4111, 0, 0.7437]], "relaxed_in": "r²SCAN", "starting_structure": "a calculated one from the Alexandria database"}, "values": {"filled_shells": {"W 5d": {"electrons_per_atom": 4.9, "centre_eV": -3.95, "lower_mark_eV": -6.8, "upper_mark_eV": -1.1}, "Ni 3d": {"electrons_per_atom": 8.8, "centre_eV": -1.83, "lower_mark_eV": -3.9, "upper_mark_eV": -0.6}, "Pt 5d": {"electrons_per_atom": 8.9, "centre_eV": -4.34, "lower_mark_eV": -6.6, "upper_mark_eV": -1.4}}, "states_at_the_fermi_level_per_eV_per_atom": 0.75, "mean_states_per_eV_per_atom_in_ranges_from_the_fermi_level": {"−1.5 to 0 eV": 1.39, "−0.3 to 0 eV": 0.85, "0 to 0.3 eV": 0.68, "0 to 1.5 eV": 0.83}, "shares_at_the_fermi_level_percent": {"Ni 3d": 47, "Pt 5d": 23, "W 5d": 19, "the rest": 10}, "states_at_the_fermi_level_per_eV_per_atom_of_its_element": {"W 5d": 0.87, "Ni 3d": 0.84, "Pt 5d": 0.42}}, "ground_state": {"method": "r²SCAN", "program": "our DFT code", "energy_above_hull_meV_per_atom": 59, "magnetic_order": "none"}, "notes_on_the_results": {"notes": ["Within 1.5 eV of the Fermi level the density of states, per eV and atom and averaged over about 0.1 eV, is highest (1.90) at −1.15 eV. Within 1.5 eV of the Fermi level it is lowest (0.64) at +0.25 eV."]}, "run_times": {"this_property": ["Our DFT code, r²SCAN single point with density of states (12 atoms, 11×11×11 k-mesh, 19×19×19 k-mesh for the density of states): 3.9 min on 16 vCPUs (AMD EPYC)."]}}